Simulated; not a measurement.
{"formula": "Ca5Ga3", "space_group": "I4/mcm", "property": "surface energy and work function", "of": {"face": "(1 0 1)", "terminations": ["half a plane of Ca, with Ga at 0.51 Å, Ca at 1.01 Å, Ga at 1.49 Å, Ca at 2.01 Å and Ca at 2.25 Å beneath it as cut", "half a plane of Ca, with Ga at 0.48 Å, Ca at 0.99 Å and Ca at 1.24 Å beneath it as cut"]}, "method": {"name": "r²SCAN on a slab", "program": "dft", "known_error": "In our r²SCAN tests on four faces of Fe and Ni, work functions were 0.25 to 1.0 eV too low, and Fe's mean surface energy matched measurement; other magnets' are untested."}, "notes": ["The slab was started in the crystal's magnetic order, and no other was tried at the face.", "The surface stress is rough: in our test on one face of a metal, it went from 0.8 to 1.9 N/m with the mesh and the thickness.", "The cut leaves half of one plane on each side, and a face that ends in a whole plane can have very different values.", "The cut breaks 18.7 Ca–Ga (3.17 to 3.72 Å) and 9.0 Ca–Ca (3.55 to 4.00 Å) bonds per nm², for the two new faces together.", "The slab's two sides differ, so its energy and stress are their means, and any pair of numbers is in the order of the terminations.", "The slab is bare and stoichiometric. A learned potential (PET-OMat) chose its cut and starting positions, from which r²SCAN relaxed it, with its middle held. A reconstruction may have been missed, and no other thickness was tried."], "caution": "The crystal's structure or ground state is in some doubt; see the notes after the results.", "structure": {"cell": {"a": 7.914, "c": 14.886}, "sites": [["Ca", "4c", 0, 0, 0], ["Ca", "16l", 0.1789, 0.6789, 0.1436], ["Ga", "4a", 0, 0, 0.25], ["Ga", "8h", 0.391, 0.891, 0]], "relaxed_in": "r²SCAN", "starting_structure": "a calculated one from the Materials Project", "slab": {"atoms": 64, "thickness_A": 14.0, "surface_cell": {"a": 9.31, "b": 14.56, "gamma": 100.2}}}, "values": {"mean_surface_energy_J_per_m2": 0.79, "work_function_eV": [3.06, 3.06], "mean_tensile_surface_stress_averaged_over_directions_N_per_m": -0.1, "outer_atoms_move_out_from_slab_middle_A": [{"Ca": -0.18}, {"Ca": -0.19}]}, "ground_state": {"method": "r²SCAN", "program": "dft", "energy_above_hull_meV_per_atom": 6, "magnetic_order": "ferromagnetic", "kind_of_order_is_decided_in_this_method": false}, "notes_on_the_results": {"notes": ["Another cut of this face gives 0.78 J/m², as the mean of its two sides.", "Another cut of this face gives 0.82 J/m².", "The remaining notes are on the crystal's structure and ground state.", "The magnetic order is undecided, since the lowest states are too close to rank with confidence. DFT often gives a metal weak moments that the real one lacks, so this one's may not be real."]}, "run_times": {"this_property": ["The learned potential PET-OMat, first guess at the structure, which DFT may not use (16 atoms): 9 s on 4 vCPUs (Intel Xeon).", "The learned potential PET-OMat, screening and relaxations of candidate slabs, 3 runs (at most 96 atoms): from 58 s (1 face) to 4.8 min (14 faces) on 16 vCPUs, summing to 7.1 min.", "r²SCAN relaxation in a fixed cell, 8 runs (spin-polarised, cell with vacuum): from 76 s (32 atoms, 25 k-points, 5 steps) to 12 min (64 atoms, 12 k-points, 5 steps) on 16 vCPUs (AMD EPYC), summing to 50 min.", "r²SCAN single point, 13 runs (spin-polarised): from 73 s (16 atoms, 432 k-points) to 15 min (64 atoms, 24 k-points, cell with vacuum) on 16 vCPUs (AMD EPYC), summing to 75 min.", "Together these used 35 vCPU-hours.", "These runs were for 8 cuts of its faces together."]}}